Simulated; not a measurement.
{"formula": "CaBi2FeO6", "space_group": "R3", "property": "relaxed structure and formation energy", "method": {"name": "r²SCAN+U (U = 2.5 eV on Fe)", "program": "dft", "known_error": "On oxides and halides with a U in our tests, it missed measured formation enthalpies by 0.03 eV per atom and volumes by 1% on average. Its competing phases and elements may have used any of our builds. Put on one zero, their energies agreed within 0.13 meV per atom in nine of ten, but about one magnetic run in fifty ended in another state."}, "notes": ["A learned potential took the relaxation's first steps, and DFT finished it. No distortion of lower symmetry was looked for, except any that an order of spins or orbitals brings, so the crystal may be unstable against one.", "The values with spin–orbit coupling rest on a further run, with no atom moved and the spins started along c. All the others leave it out. In our tests on four compounds of Pb, formation energies lay 0.12 eV per atom below measured enthalpies on average without the coupling, and 0.03 below with it.", "The hull is built from a list of measured and predicted phases of these elements, in the same method. Most of those were relaxed by a learned potential and then loosely by DFT, which in a few left the potential's cell as it was.", "The energies of the metals with a U, and of O₂, F₂ and Cl₂, each have a shift that is fitted to measured formation enthalpies.", "A label such as Bi1 counts that element's sites, in the structure's order.", "The formation energy is relative to fcc Ca, rhombohedral Bi, Fe's fitted energy and O₂'s fitted energy.", "Our list of phases has no other structure of this formula, so none was compared.", "Its gap is called direct or indirect in the zone of the magnetic cell, which is twice as large as the crystal's primitive cell and folds its bands.", "In our tests on oxides, the gap in r²SCAN with a U missed measured ones by 0.5 eV on average, and was about as often too wide as too narrow.", "r²SCAN+U can choose the wrong magnetic order, or give one to a crystal that really has none."], "caution": "Some of these results are doubtful; see the notes after them.", "structure": {"cell": {"a": 5.705, "c": 14.841}, "sites": [["Ca", "3a", 0, 0, 0], ["Bi", "3a", 0, 0, 0.2153], ["Bi", "3a", 0, 0, 0.7224], ["Fe", "3a", 0, 0, 0.5083], ["O", "9b", 0.0001, 0.7266, 0.6071], ["O", "9b", 0.0075, 0.4047, 0.7811]], "relaxed_in": "r²SCAN+U (U = 2.5 eV on Fe)", "before_relaxation": {"source": "a calculated one from the Alexandria database", "space_group": "R3", "cell": {"a": 5.739, "c": 15.142}, "sites": [["Ca", "3a", 0, 0, 0], ["Bi", "3a", 0, 0, 0.2135], ["Bi", "3a", 0, 0, 0.7221], ["Fe", "3a", 0, 0, 0.5106], ["O", "9b", 0.0009, 0.7247, 0.6049], ["O", "9b", 0.0051, 0.3948, 0.7809]]}}, "values": {"formation_energy_eV_per_atom": -1.735, "energy_above_hull_meV_per_atom": 86, "band_gap_eV": 0.41, "gap_is_direct": false, "least_direct_gap_eV": 0.44, "density_g_per_cm3": 7.26, "volume_Å3_per_atom": 13.94, "magnetic_order": "antiferromagnetic", "kind_of_order_is_decided_in_this_method": false, "net_moment_μB_per_formula_unit": 0.0, "formation_energy_with_spin_orbit_eV_per_atom": -1.64, "band_gap_with_spin_orbit_eV": 0.38, "dimensions_of_bonding": 3, "is_polar": true, "nearest_neighbours_Å": {"Fe–O": 1.99, "Bi–O": 2.27, "Ca–O": 2.27}, "neighbours": {"Ca": "6 O (3 at 2.27 and 3 at 2.41 Å) [CaO₆ octahedron, angles 76 to 106°]", "Bi1": "6 O at 2.27 Å", "Bi2": "6 O (3 at 2.32 and 3 at 2.45 Å) [BiO₆ octahedron, angles 71 to 108°]", "Fe": "6 O (3 at 1.99 and 3 at 2.14 Å) [FeO₆ octahedron, angles 78 to 101°]", "O1": "1 Fe at 2.14 Å, 2 Bi at 2.27 and 2.32 Å and 1 Ca at 2.27 Å", "O2": "1 Fe at 1.99 Å, 2 Bi at 2.27 and 2.45 Å and 1 Ca at 2.41 Å"}, "shortest_distances_of_other_pairs_Å": {"Bi–Fe": 3.18, "Ca–Bi": 3.19}, "lowest_mixture_of_other_formulas": [{"formula": "CaBiO3", "space_group": "R3", "share_of_atoms": 0.5, "formation_energy_eV_per_atom": -2.104, "structure_is_from": "OQMD"}, {"formula": "Bi2O3", "space_group": "P2_1/c", "share_of_atoms": 0.25, "formation_energy_eV_per_atom": -1.373, "structure_is_from": "the Materials Project"}, {"formula": "Fe2O3", "space_group": "R-3c", "share_of_atoms": 0.25, "formation_energy_eV_per_atom": -1.703, "structure_is_from": "the Materials Project"}], "energy_above_that_mixture_meV_per_atom": 86}, "notes_on_the_results": {"notes": ["Through its 6 O, Ca shares a face with 1 Bi, edges with 3 Bi, and corners with 3 Bi and 6 Fe. Through its 6 O, Bi1 shares a face with 1 Ca, edges with 3 Fe, and corners with 3 Ca and 6 Bi (Bi–O–Bi 119 to 132°). Through its 6 O, Bi2 shares a face with 1 Fe, edges with 3 Ca, and corners with 6 Bi (Bi–O–Bi 119 to 132°) and 3 Fe. Through its 6 O, Fe shares a face with 1 Bi, edges with 3 Bi, and corners with 6 Ca and 3 Bi.", "The magnetic order is undecided, since the states that were compared may fill their orbitals differently.", "In its magnetic order, a distortion strains the crystal by up to 0.4% and shifts atoms by up to 0.03 Å, which is averaged out in the structure that is given. Before that averaging, Fe has 6 O at 1.97 to 2.17 Å.", "Occupations of the d shells' natural orbitals, out of 1 for each spin, with U = 2.5 eV on Fe: Fe, majority 1.00 × 3, 0.99 × 2 and minority 0.25, 0.24, 0.11, 0.10, 0.09.", "The electrons with a U may settle in several states, and this is the lowest that a search found in this cell.", "Spin–orbit coupling changes the gap by at most a third, and on average narrows the direct gaps by under a third of the least one, so the bands are taken not to be inverted by it."]}, "run_times": {"relaxation_and_ground_state": ["The learned potential PET-OMat, first guess at the structure, which DFT may not use (10 atoms): 6 s on 4 vCPUs (Intel Xeon).", "r²SCAN+U single point, 10 runs: from 10 s (10 atoms, 4×4×4 k-mesh, spin-polarised) to 24 s (10 atoms, 256 k-points, spin-polarised, light settings) on 4 vCPUs (AMD EPYC), summing to 2.9 min.", "r²SCAN+U single point, 7 runs (spin-polarised): from 7 s (10 atoms, 320 k-points) to 64 s (40 atoms, 64 k-points, light settings) on 16 vCPUs (AMD EPYC), summing to 2.8 min.", "r²SCAN+U search for the lowest filling of the orbitals, 2 runs (spin-polarised, light settings): 8 s (10 atoms, 16 k-points) and 12 s (20 atoms, 12 k-points) on 4 vCPUs (AMD EPYC).", "r²SCAN+U relaxation, 2 runs (spin-polarised): 31 s (10 atoms, 320 k-points, 8 steps) and 60 s (20 atoms, 75 k-points, 7 steps) on 16 vCPUs (AMD EPYC).", "r²SCAN+U single point with band energies, 4 runs (20 atoms, spin-polarised): from 17 s (60 k-points, bands at 14 k-points) to 80 s (168 k-points, bands at 276 k-points) on 16 vCPUs (AMD EPYC), summing to 3.1 min.", "r²SCAN+U+SOC single point with band energies, 2 runs (20 atoms, 60 k-points): 2.8 min (bands at 14 k-points) and 25 min (with a search for the band edges over many further k-points) on 16 vCPUs (AMD EPYC).", "Together these used 9.7 vCPU-hours."]}}